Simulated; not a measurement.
{"formula": "RbNa2SbBr6", "space_group": "R3", "property": "spin–orbit splittings at the band edges", "method": {"name": "r²SCAN with spin–orbit coupling", "program": "dft", "known_error": "In our tests on 11 semiconductors with no atom heavier than tellurium, r²SCAN's split-off energies were typically 5% under the measured ones (in Carrier and Wei, arXiv:cond-mat/0403409), while its gaps are usually too narrow, and its spin splittings have had only one test against measurement (Sakano et al., arXiv:1205.3005)."}, "notes": ["The bands, and so the gap, were made self-consistent with spin–orbit coupling, with no atom moved.", "Coordinates of k are in the reciprocal axes of the conventional cell.", "The remaining notes are on the crystal's structure and ground state.", "The gap of a halide in r²SCAN+rVV10 is typically 25 to 35% too narrow, by our tests.", "With spin–orbit coupling a gap in r²SCAN+rVV10 is usually too narrow, so it needn't be nearer the real one than the gap without."], "structure": {"cell": {"a": 7.512, "c": 20.288}, "sites": [["Rb", "3a", 0, 0, 0], ["Na", "3a", 0, 0, 0.199], ["Na", "3a", 0, 0, 0.7226], ["Sb", "3a", 0, 0, 0.5296], ["Br", "9b", 0.0065, 0.335, 0.1225], ["Br", "9b", 0.0944, 0.7434, 0.283]], "relaxed_in": "r²SCAN+rVV10", "starting_structure": "a calculated one from the Alexandria database"}, "values": {"r²SCAN_gap_without_the_coupling_eV": 3.5, "r²SCAN_gap_with_the_coupling_eV": 3.17, "valence_top_at": "near k = (0.38, −0.27, 0.15)", "conduction_bottom_at": "near k = (0.33, −0.17, 0.25)", "valence_spin_splitting_meV": 67, "conduction_split_off_energy_eV": 0.48, "conduction_spin_splitting_meV": 110}, "ground_state": {"method": "r²SCAN+rVV10", "program": "dft", "energy_above_hull_meV_per_atom": 45, "magnetic_order": "none"}, "notes_on_the_results": {"notes": ["Without the coupling, the conduction edge at the zone-boundary point k = (0, 0, 1.5) has three levels within 226 meV. With it, the second pair of levels there lies 440 meV higher than the first, and the third 588 meV higher. That fits one threefold level which the crystal field has split, with a split-off energy of 476 meV, though the levels' orbitals weren't examined.", "Without the coupling, the valence edge isn't a threefold level that lies clear of the other bands, so it gets no split-off energy.", "Spins at the valence edge: the band's two branches lie 67 meV apart. The edge is a valley away from the k-points at which time reversal makes them meet, so it has no linear coefficient. Of such points the band comes nearest to the edge at the zone-boundary point k = (0.5, 0, 0.5), 55 meV lower, near which its branches part by 2αk, with α of 0.19 eV Å roughly along [3 1 1], 0.15 roughly along [1 3 0], and 0.05 at right angles to both.", "Spins at the conduction edge: the band's two branches lie 107 meV apart. The edge is a valley away from the k-points at which time reversal makes them meet, so it has no linear coefficient. Of such points the band comes nearest to the edge at Γ, 34 meV higher, near which its branches part by 2αk, with α of 0.21 eV Å across [0 0 1] and 0.11 along it."]}, "run_times": {"this_property": ["r²SCAN single point, 2 runs (10 atoms): 13 s (3×3×3 k-mesh) and 27 s (5×5×5 k-mesh) on 4 vCPUs (Intel Xeon).", "r²SCAN single point with band energies, 3 runs (10 atoms, 3×3×3 k-mesh): from 28 s (bands at 34 k-points) to 40 s (bands at 52 k-points) on 4 vCPUs (Intel Xeon), summing to 1.7 min.", "r²SCAN+SOC single point with band energies (10 atoms, 3×3×3 k-mesh, with a search for the band edges over many further k-points): 13 s on 16 vCPUs (AMD EPYC).", "Together these used 13 vCPU-minutes."]}}